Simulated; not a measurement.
{"reaction": "SnMe3(nPr) → SnMe3 + nPr", "what": "Loss of nPr from trimethyl(propyl)tin as a radical, in the gas", "ligands": {"Me": "methyl", "nPr": "propyl"}, "about": "Each species is calculated as one uncharged molecule in vacuum, in its lowest form found, whatever its form in a real solid, liquid or vapour. Molecules are chosen to fill series, and some have never been made.", "series": ["Loss of nPr from MMe3(nPr) as a radical, in the gas", "Loss of X from SnMe3X as a radical, in the gas", "Loss of nPr from Sn(nPr)Z3 as a radical, in the gas"], "method": {"program": "The DFT code, in Gaussian basis sets, with all electrons and scalar relativity (X2C).", "structures": "Shapes, conformers and spins were searched with the learned potential OrbMol-v2. The lowest few of each spin were then relaxed in PBE0-D3(BJ), which also gave the harmonic vibrations. That used x2c-TZVPPall on C and H, and the energies' basis on other atoms.", "energies": "Single points on those structures, each with a search for lower electronic states, in x2c-TZVPPall (quadruple zeta from K on) with added diffuse functions, and with no counterpoise correction. Open shells are unrestricted, and so is a singlet where that lowers it. Each species has the spin that is lowest in ωB97M-V, which is the main method. ωB97M(2) is a double hybrid.", "CCSD(T)": "On restricted Hartree–Fock orbitals, in x2c-TZVPPall, plus MP2's change on going to x2c-QZVPPall with added diffuse functions. Hf to Hg instead have cc-pwCVTZ-PP and cc-pwCVQZ-PP, with core potentials. The valence is correlated, with any shells just under it, and the rest is frozen. It isn't extrapolated to a complete basis.", "thermal_terms": "An ideal gas at 1 bar, of rigid rotors with PBE0-D3(BJ)'s unscaled harmonic vibrations. The entropy of modes under about 100 cm⁻¹ is damped by Grimme's formula. Only one conformer counts, so entropies and free energies of floppy molecules are rough. All the methods share these terms, and the spin–orbit shift.", "charges_and_bond_orders": "Intrinsic charges and spin populations come from the DFT code's own form of intrinsic atomic orbitals, and bond orders are Wiberg–Mayer indices in similar orbitals.", "spin_orbit_coupling": "Its shift is that of self-consistent two-component PBE0, in a triple-zeta basis with spin–orbit core potentials on heavy atoms. A light degenerate radical has its first-order lowering instead, and a free F, Cl or Br atom has its hydride's shift plus that lowering (an atom's from the DFT code's built-in PBE atom)."}, "check_against_measurements": "On 36 measured main-group bond enthalpies (nearly all to H, halogens or alkyls, and none of them to Ga or In), ωB97M-V is off by a mean of 10 kJ/mol (3.1%), and passes the marks that were set beforehand. Its changes between like molecules are 18% off, and 40 of the 40 clear ones have the right sign. The other methods' mean errors are PBE0-D3(BJ) 4.7% on 39, r²SCAN-D4 5.4% on 39, ωB97M(2) 3.3%, CCSD(T) 3.3% on 38. Cases that the two ωB97M functionals were probably fitted to don't count for those.", "check_of_the_search": "Of 139 random reactions that were searched again, with 2.5 times the effort and other random starts, 0 of 263 species and 2 of 32 saddles came out over 4 kJ/mol lower. The largest fall in a barrier was 41 kJ/mol (13%). The reaction enthalpies moved by a mean of 0.1 kJ/mol (0.04%). That leaves out 1 whose repeat hadn't ended.", "products_less_reactants": {"enthalpy_at_298_K_kJ_per_mol": {"ωB97M-V": 277.7, "PBE0-D3(BJ)": 265.9, "r²SCAN-D4": 246.9, "ωB97M(2)": 283.7, "CCSD(T)": 282.3}, "agreement": "The 5 values agree on its sign. They span 37 kJ/mol, or 13% of ωB97M-V's.", "its_parts_kJ_per_mol": {"ωB97M-V electronic energy": 291.5, "spin–orbit shift": -0.2, "PBE0-D3(BJ) zero-point energy": -16.3, "heating to 298 K": 2.7}, "PBE0-D3(BJ)_entropy_at_298_K_J_per_mol_K": 184, "ωB97M-V_Gibbs_energy_at_1_bar_kJ_per_mol": {"298 K": 223, "500 K": 184, "700 K": 145}, "D3(BJ)_dispersion's_part_of_PBE0's_value_kJ_per_mol": 15.0}, "the_broken_bond_in_PBE0-D3(BJ)": {"ligand": "nPr", "distances_Å": {"Sn–C": 2.164}, "bond_order": 0.86, "relaxed_force_constant_N_per_m": 200, "ligand's_intrinsic_charge_e": -0.27, "ligand's_Bader_charge_e": -0.38, "electronic_energy_to_part_the_unrelaxed_fragments_kJ_per_mol": 313, "their_relaxation_afterwards_kJ_per_mol": {"the rest": -1, "the ligand": -33}}, "ceilings_on_the_rate": {"method": "A rough ceiling, as no path was searched: the equilibrium constant, times the rate at which the two products would rejoin if every collision of hard spheres 5 Å across did so, and at most kT/h. A barrier to rejoining, a change of spin or the need to line up makes the real rate lower, perhaps by powers of ten. It's the forward rate alone, in the high-pressure limit, so a small molecule at a reactor's pressure can be far slower, and a surface far faster. The rates aren't checked against measurements, and an error of 10 kJ/mol changes one 8-fold at 300 °C. The methods share their entropies, whose error can be tenfold too, and isn't in the spread.", "200 °C": {"log10_of_the_rate_per_s": {"ωB97M-V": -11.1, "PBE0-D3(BJ)": -9.8, "r²SCAN-D4": -7.7, "ωB97M(2)": -11.7, "CCSD(T)": -11.6}, "spread_across_methods_in_powers_of_ten": 4.1, "in_ωB97M-V": {"set_by": "the products' parting", "ΔH_kJ_per_mol": 277, "log10_of_the_prefactor_of_exp(−ΔH/RT)_per_s": 19.5}}, "300 °C": {"log10_of_the_rate_per_s": {"ωB97M-V": -5.7, "PBE0-D3(BJ)": -4.6, "r²SCAN-D4": -2.9, "ωB97M(2)": -6.2, "CCSD(T)": -6.1}, "spread_across_methods_in_powers_of_ten": 3.4, "in_ωB97M-V": {"set_by": "the products' parting", "ΔH_kJ_per_mol": 276, "log10_of_the_prefactor_of_exp(−ΔH/RT)_per_s": 19.5}}, "400 °C": {"log10_of_the_rate_per_s": {"ωB97M-V": -1.9, "PBE0-D3(BJ)": -1.0, "r²SCAN-D4": 0.5, "ωB97M(2)": -2.4, "CCSD(T)": -2.3}, "spread_across_methods_in_powers_of_ten": 2.9, "in_ωB97M-V": {"set_by": "the products' parting", "ΔH_kJ_per_mol": 276, "log10_of_the_prefactor_of_exp(−ΔH/RT)_per_s": 19.5}}}, "species": [{"species": "SnMe3(nPr)", "name": "trimethyl(propyl)tin", "formula": "C6H16Sn", "spin": "singlet", "starts_relaxed": {"by the learned potential": 32, "by DFT, until clearly higher": 3}, "in_PBE0-D3(BJ)": {"bonds_to_the_centre": [{"ligand": "Me", "count": 3, "distances_Å": {"Sn–C": 2.151}, "bond_order": 0.88, "relaxed_force_constant_N_per_m": 210, "ligand's_intrinsic_charge_e": -0.3}, {"ligand": "nPr", "count": 1, "distances_Å": {"Sn–C": 2.164}, "bond_order": 0.86, "relaxed_force_constant_N_per_m": 200, "ligand's_intrinsic_charge_e": -0.27}], "angles_degrees": {"C–Sn–C": [109, 110, 111]}, "centre's_charge_e": {"intrinsic": 1.16, "Bader": 1.59}, "dipole_moment_D": 0.27, "highest_filled_level_eV": -7.17, "orbital_gap_eV": 6.85, "zero_point_energy_kJ_per_mol": 528.1, "entropy_at_298_K_J_per_mol_K": 476, "strongest_harmonic_infrared_bands_[cm⁻¹,km/mol]": [[528, 88], [777, 152], [3058, 64], [3106, 54], [3151, 53]], "atoms_Å": "Sn 0.000 0.000 0.000; C 1.068 -1.867 0.020; H 2.144 -1.688 0.045; H 0.792 -2.446 0.902; H 0.832 -2.454 -0.868; C 0.543 1.123 1.752; H 1.620 1.290 1.775; H 0.257 0.582 2.654; H 0.041 2.091 1.754; C 0.542 1.124 -1.752; H 0.262 0.584 -2.657; H 0.035 2.089 -1.754; H 1.618 1.297 -1.770; C -2.212 -1.684 -2.154; C -2.743 -0.478 -1.398; C -2.140 -0.322 -0.008; H -2.697 -1.795 -3.125; H -1.136 -1.602 -2.334; H -2.377 -2.605 -1.589; H -3.833 -0.563 -1.318; H -2.557 0.426 -1.986; H -2.591 0.524 0.516; H -2.344 -1.210 0.598"}}, {"species": "SnMe3", "name": "trimethyltin", "formula": "C3H9Sn", "spin": "doublet", "⟨S²⟩_in_ωB97M-V": 0.752, "starts_relaxed": {"by the learned potential": 16, "by DFT, until clearly higher": 1}, "in_PBE0-D3(BJ)": {"bonds_to_the_centre": [{"ligand": "Me", "count": 3, "distances_Å": {"Sn–C": 2.164}, "bond_order": 0.91, "relaxed_force_constant_N_per_m": 194, "ligand's_intrinsic_charge_e": -0.28}], "angles_degrees": {"C–Sn–C": [108]}, "centre's_charge_e": {"intrinsic": 0.84, "Bader": 1.14}, "centre's_intrinsic_spin_population": 0.81, "dipole_moment_D": 0.38, "highest_filled_level_eV": -5.3, "orbital_gap_eV": 2.93, "zero_point_energy_kJ_per_mol": 280.2, "entropy_at_298_K_J_per_mol_K": 373, "strongest_harmonic_infrared_bands_[cm⁻¹,km/mol]": [[513, 70], [776, 134], [3052, 39], [3145, 23], [3166, 16]], "atoms_Å": "Sn 0.000 0.000 0.000; C 1.465 -0.328 1.559; H 2.473 -0.183 1.174; H 1.284 0.391 2.361; H 1.377 -1.337 1.961; C -1.965 -0.223 0.880; H -2.063 0.494 1.698; H -2.096 -1.230 1.273; H -2.740 -0.026 0.140; C 0.196 2.050 -0.667; H -0.552 2.279 -1.426; H 0.046 2.709 0.191; H 1.188 2.225 -1.080"}}, {"species": "nPr", "name": "propyl radical", "formula": "C3H7", "smiles": "[CH2]CC", "spin": "doublet", "⟨S²⟩_in_ωB97M-V": 0.753}], "run_times": ["search over shapes, conformers and spins, with the learned potential OrbMol-v2, 3 runs (10 to 23 atoms): 22 to 150 s each on 4 vCPUs (AMD EPYC).", "PBE0-D3(BJ) relaxations and vibrations, in the DFT code (23 atoms): 283 s on 8 vCPUs (AMD EPYC).", "single points in four functionals, with PBE0's charges and bond orders, in the DFT code (23 atoms): 165 s on 8 vCPUs (AMD EPYC).", "PBE0-D3(BJ) relaxations and vibrations, in the DFT code, 2 runs (10 to 13 atoms): 15 to 248 s each on 4 vCPUs (AMD EPYC).", "single points in four functionals, with PBE0's charges and bond orders, in the DFT code, 2 runs (10 to 13 atoms): 35 to 102 s each on 4 vCPUs (AMD EPYC).", "PBE0 single points without and with spin–orbit coupling, in the DFT code (23 atoms): 17 s on 8 vCPUs (AMD EPYC).", "CCSD(T) in a triple-zeta basis, and MP2 in a quadruple-zeta one, in the DFT code (23 atoms): 286 s on 32 vCPUs (AMD EPYC).", "PBE0 single points without and with spin–orbit coupling, in the DFT code, 2 runs (10 to 13 atoms): 13 to 35 s each on 4 vCPUs (AMD EPYC).", "CCSD(T) in a triple-zeta basis, and MP2 in a quadruple-zeta one, in the DFT code (13 atoms): 183 s on 16 vCPUs (AMD EPYC).", "CCSD(T) in a triple-zeta basis, and MP2 in a quadruple-zeta one, in the DFT code (10 atoms): 22 s on 8 vCPUs (AMD EPYC).", "PBE0-D3(BJ) single points of the two unrelaxed fragments, in the DFT code (13 atoms): 9 s on 8 vCPUs (AMD EPYC)."]}